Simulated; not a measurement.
{"formula": "FrSr2Nb3O10", "space_group": "P4/mmm", "property": "electric field gradients and quadrupole couplings", "method": {"name": "r²SCAN", "program": "dft", "known_error": "In our tests on 74 crystals, 83 quadrupole couplings of various elements lay typically 10% from the measured ones, and within 25% four times in five, though small ones can be far off."}, "notes": ["The gradients are for atoms at rest. Vzz is the tensor's principal value of largest size. A coupling is the size of eQVzz/h, for the isotope's tabulated quadrupole moment Q (Stone, IAEA, INDC(NDS)-0833, 2021). A site's number counts its element's sites in the structure's order.", "We haven't compared a gradient at Fr with measurement, so the known error doesn't cover it.", "The values leave out spin–orbit coupling.", "The remaining notes are on the crystal's structure and ground state.", "Nearly all the compounds of Fr from which the hull is built are copies of like elements' compounds, so a missing competing phase is likelier than usual.", "The gap in r²SCAN is typically 20 to 30% too narrow, by our tests."], "structure": {"cell": {"a": 3.949, "c": 15.52}, "sites": [["Fr", "1a", 0, 0, 0], ["Sr", "2g", 0, 0, 0.3572], ["Nb", "1d", 0.5, 0.5, 0.5], ["Nb", "2h", 0.5, 0.5, 0.2203], ["O", "2e", 0, 0.5, 0.5], ["O", "2h", 0.5, 0.5, 0.1068], ["O", "2h", 0.5, 0.5, 0.3745], ["O", "4i", 0, 0.5, 0.2464]], "relaxed_in": "r²SCAN", "starting_structure": "a guess, made by putting other elements into another crystal's structure, with its cell estimated from like compounds, by learned potentials and a fit to DFT's volumes"}, "values": {"sites": {"Fr": {"Vzz_1e21_V_per_m2": 3.17, "asymmetry": 0.0}, "Sr": {"Vzz_1e21_V_per_m2": 1.65, "asymmetry": 0.0, "isotope": "87Sr", "quadrupole_coupling_size_MHz": 12.1, "highest_NQR_line_MHz": 2.02}, "Nb1": {"Vzz_1e21_V_per_m2": -8.36, "asymmetry": 0.0, "Vzz_axis": "along c (towards a neighbouring O)", "isotope": "93Nb", "quadrupole_coupling_size_MHz": 64.6, "highest_NQR_line_MHz": 10.8}, "Nb2": {"Vzz_1e21_V_per_m2": 0.43, "asymmetry": 0.0, "Vzz_axis": "along c (towards a neighbouring O)", "isotope": "93Nb", "quadrupole_coupling_size_MHz": 3.33, "highest_NQR_line_MHz": 0.555}, "O1": {"Vzz_1e21_V_per_m2": -1.6, "asymmetry": 0.3, "isotope": "17O", "quadrupole_coupling_size_MHz": 0.993, "highest_NQR_line_MHz": 0.293}, "O2": {"Vzz_1e21_V_per_m2": -3.25, "asymmetry": 0.0, "isotope": "17O", "quadrupole_coupling_size_MHz": 2.01, "highest_NQR_line_MHz": 0.603}, "O3": {"Vzz_1e21_V_per_m2": -0.74, "asymmetry": 0.0, "isotope": "17O", "quadrupole_coupling_size_MHz": 0.457, "highest_NQR_line_MHz": 0.137}, "O4": {"Vzz_1e21_V_per_m2": 3.3, "asymmetry": 0.74, "isotope": "17O", "quadrupole_coupling_size_MHz": 2.04, "highest_NQR_line_MHz": 0.564}}}, "ground_state": {"method": "r²SCAN", "program": "dft", "energy_above_hull_meV_per_atom": 0, "magnetic_order": "none"}, "notes_on_the_results": {"notes": ["By Löwdin's projections, Nb1's d orbitals hold 3.09 electrons, and dxy + dx²−y² − (dxz + dyz)/2 − dz² is −0.11, with z along the axis of Vzz; Nb2's d orbitals hold 3.07 electrons, and dxy + dx²−y² − (dxz + dyz)/2 − dz² is −0.22, with z along the axis of Vzz. These counts move charge from anions to cations, so they compare only between sites with like neighbours, and to about 0.03 electron. A positive imbalance makes Vzz more positive, but uneven p orbitals, which aren't counted, often outweigh it."]}, "run_times": {"this_property": ["r²SCAN single point with electric field gradients (16 atoms, 196 k-points): 36 s on 4 vCPUs (Intel Xeon).", "r²SCAN single point (16 atoms, 196 k-points): 36 s on 4 vCPUs (Intel Xeon).", "Together these used 4.8 vCPU-minutes."]}}